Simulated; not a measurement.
{"formula": "CdIn2GeAs4", "space_group": "I-42m", "property": "surface energy and band edges", "of": {"face": "(1 0 1)", "termination": "half a plane of Cd, with As at 0.78 Å beneath it as cut"}, "method": {"name": "r²SCAN+rVV10 on a slab, with HSE06 for the band edges that are marked so", "program": "dft", "known_error": "In our tests on ten faces, ionisation energies were on average 0.4 eV off in HSE06 and 0.8 in r²SCAN, and up to 1.1 and 1.7 too low (MgO), and seven faces' affinities 0.3 and 0.4 eV off on average, and up to 0.9 and 1.2; the surface energy is untested."}, "notes": ["The band edges are the crystal's own, and leave out the face's states in the gap.", "The cut leaves half of one plane on each side, and a face that ends in a whole plane can have very different values.", "The cut breaks 5.0 Cd–As (2.65 Å) and 5.0 In–As (2.63 Å) bonds per nm², for the two new faces together.", "The slab is bare and stoichiometric. A learned potential (PET-OMat) chose its cut and starting positions, from which r²SCAN+rVV10 relaxed it, with its middle held. A reconstruction may have been missed."], "caution": "Some of these results are doubtful; see the notes after them.", "values": {"surface_energy_J_per_m2": 0.86, "ionisation_energy_eV": 4.85, "electron_affinity_eV": 4.71, "ionisation_energy_hse06_eV": 4.98, "electron_affinity_hse06_eV": 4.51, "filled_surface_states_above_valence_top_eV": 0.25, "tensile_surface_stress_averaged_over_directions_N_per_m": 0.2, "outer_atoms_move_out_from_slab_middle_A": {"Cd": -0.93}}, "structure": {"cell": {"a": 6.024, "c": 11.69}, "sites": [["Cd", "2a", 0, 0, 0], ["In", "4d", 0, 0.5, 0.25], ["Ge", "2b", 0, 0, 0.5], ["As", "8i", 0.235, 0.235, 0.3811]], "relaxed_in": "r²SCAN+rVV10", "starting_structure": "a calculated one from the Alexandria database", "slab": {"atoms": 64, "thickness_A": 21.4, "surface_cell": {"a": 6.02, "b": 13.15, "gamma": 90.0}}}, "ground_state": {"method": "r²SCAN+rVV10", "program": "dft", "energy_above_hull_meV_per_atom": 6, "magnetic_order": "none"}, "notes_on_the_results": {"notes": ["Relaxing moves Cd atoms by up to 1.1 Å, so the values are of a face that has rearranged, and may no longer end as it was cut.", "The whole of the slab's own gap lies at least 0.1 eV above the crystal's gap. In a thick crystal, charge would pass between the face and the inside and bend the bands, so the ionisation energy and the affinity may be too high by about as much.", "The remaining notes are on the crystal's structure and ground state.", "In r²SCAN+rVV10, a gap as narrow as this crystal's is often half the real one, or less."]}, "run_times": {"this_property": ["The learned potential PET-OMat, first guess at the structure, which DFT may not use (8 atoms): 8 s on 4 vCPUs (AMD EPYC).", "The learned potential PET-OMat, screening and relaxations of candidate slabs, 3 runs (at most 128 atoms): from 69 s (1 face) to 5.8 min (13 faces) on 16 vCPUs, summing to 8.2 min.", "r²SCAN+rVV10 single point, 16 runs: from 20 s (16 atoms, 96 k-points) to 4.5 min (32 atoms, 72 k-points, cell with vacuum) on 16 vCPUs (Intel Xeon), summing to 24 min.", "r²SCAN+rVV10 single point, 5 runs: from 23 s (24 atoms, 9 k-points, cell with vacuum) to 68 s (16 atoms, 105 k-points) on 4 vCPUs (Intel Xeon), summing to 3.2 min.", "r²SCAN+rVV10 single point (8 atoms, 128 k-points): 10 s on 4 vCPUs (AMD EPYC).", "r²SCAN+rVV10 single point (24 atoms, 16 k-points, cell with vacuum): 23 s on 16 vCPUs (AMD EPYC).", "r²SCAN+rVV10 relaxation in a fixed cell (24 atoms, 16 k-points, cell with vacuum, 5 steps): 3.3 min on 4 vCPUs (Intel Xeon Platinum 8375C).", "r²SCAN+rVV10 relaxation in a fixed cell, 5 runs (cell with vacuum): from 57 s (32 atoms, 16 k-points, 2 steps) to 2.9 min (48 atoms, 8 k-points, 6 steps) on 16 vCPUs (Intel Xeon), summing to 9.1 min.", "r²SCAN+rVV10 single point with band energies, 3 runs (cell with vacuum): from 36 s (32 atoms, 25 k-points, bands at 16 k-points) to 5.0 min (64 atoms, 15 k-points, bands at 14 k-points) on 16 vCPUs (Intel Xeon), summing to 7.4 min.", "r²SCAN+rVV10 single point with band energies, 2 runs (8 atoms, bands at 1 k-point): 11 s (75 k-points) and 13 s (5×5×5 k-mesh) on 4 vCPUs (Intel Xeon).", "HSE06 single point (8 atoms, 75 k-points): 18 s on 16 vCPUs (AMD EPYC).", "HSE06 single point with band energies (8 atoms, 75 k-points, bands at 3 k-points): 41 s on 16 vCPUs (Intel Xeon).", "HSE06 single point, 3 runs (cell with vacuum): from 96 s (24 atoms, 9 k-points) to 11 min (48 atoms, 6 k-points) on 16 vCPUs (Intel Xeon), summing to 15 min.", "Together these used 18 vCPU-hours.", "These runs were for 5 cuts of its faces together."]}}